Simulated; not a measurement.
{"formula": "BaGaPO", "space_group": "P3m1", "property": "refractive index and optical absorption", "method": {"name": "r²SCAN by independent particles, moved to HSE06's gap, without excitons, local fields, phonons or spin–orbit coupling", "program": "dft", "known_error": "In our tests on 54 crystals with direct gaps over 1.2 eV, it missed the refractive index measured below the gap by 3% on average, while Abbe numbers were about a quarter too high, and absorption near the edge was often only half the measured."}, "notes": ["The onsets share the error of HSE06's gap. In our tests on 150 semiconductors to which it gave 1 to 4 eV, HSE06 missed the measured gap by 0.3 eV on average, and was up to about 1 eV too narrow in ionic ones.", "The remaining notes are on the crystal's structure and ground state.", "The gap in r²SCAN is typically 20 to 30% too narrow, by our tests."], "structure": {"cell": {"a": 4.032, "c": 6.189}, "sites": [["Ba", "1a", 0, 0, 0], ["Ga", "1b", "1/3", "2/3", 0.4628], ["P", "1c", "2/3", "1/3", 0.5901], ["O", "1b", "1/3", "2/3", 0.1622]], "relaxed_in": "r²SCAN", "starting_structure": "a calculated one from the Open Quantum Materials Database"}, "values": {"refractive_index_at_long_wavelengths": 2.56, "electronic_permittivity": 6.53, "refractive_index_at_589_nm": 2.84, "refractive_index_at_589_nm_by_polarisation": {"across c": 3.07, "along c": 2.31}, "birefringence_at_long_wavelengths": 0.495, "birefringence_at_589_nm": 0.757, "abbe_number": null, "onset_of_direct_absorption_at_1_per_μm_eV": 2.46, "onset_above_band_gap_eV": 0.06, "onset_of_direct_absorption_at_10_per_μm_eV": 2.74, "direct_absorption_at_589_nm_per_μm": 0, "efficiency_of_an_ideal_solar_cell_0.5_μm_thick_by_direct_absorption_percent": 12.9}, "ground_state": {"method": "r²SCAN", "program": "dft", "energy_above_hull_meV_per_atom": 71, "magnetic_order": "none"}, "notes_on_the_results": {"notes": ["Every transition is moved up by 0.42 eV, which makes the least direct gap 2.45 eV, as in HSE06. The band gap in HSE06 is 2.40 eV, and without phonons nothing is absorbed between the two.", "The transition across r²SCAN's least direct gap, at Γ, is allowed: its Kane energy 2|p|²/m is 11.83 eV, as a mean over polarisations (18 across c and 0.00 along c). That is summed over the 2 transitions within about 0.03 eV of the lowest.", "Some polarisation reaches 1 per μm at 2.45 eV, and at 3.39 eV all of them do, a spread of 0.94 eV. By axis, it is first reached at 2.45 eV across c and 3.39 eV along c.", "Up to 9 eV, the mean ε₂, smoothed by 0.1 eV, has peaks of 13 at 4.0 eV and 7.4 at 6.3 eV.", "The mean index rises by 0.3946 from 656 to 486 nm, for an Abbe number of 4.7, which doesn't count, since the crystal absorbs at or near those wavelengths.", "Sunlight (AM1.5G) offers 7.6 mA/cm² above the band gap of 2.40 eV, of which a film 500 nm thick on a mirror, with no reflection at its front, absorbs 6.7 by direct transitions. With only the radiative loss of a perfect absorber with that gap, a film's efficiency would be 12.9%."]}, "run_times": {"this_property": ["HSE06 single point (4 atoms, 144 k-points): 8 s on 16 vCPUs (AMD EPYC).", "r²SCAN single point with independent-particle optics (4 atoms, 240 k-points, 40 bands, k·p interpolation between the k-points): 18 s on 4 vCPUs (AMD EPYC).", "r²SCAN single point with independent-particle optics (4 atoms, 240 k-points, 1 k-point for the optics, 13 empty bands): 7 s on 4 vCPUs (AMD EPYC).", "Together these used 3.8 vCPU-minutes."]}}